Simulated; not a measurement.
{"subject": "Diffusion of one Zr adatom on bare TiN(111), ending in Ti", "series": ["Adatoms on bare TiN(111), ending in Ti, in which the adatom changes", "Zr adatoms on bare faces of compounds and semiconductors, in which the substrate changes"], "substrate": "The cell has Ti₄₈N₃₆O₁₂ and one adatom, in 10.35 × 10.35 Å at 120°, and is 23.7 Å high. The slab was cut from the bulk crystal, with 7 atomic layers, of which 4 are Ti. The lowest 3 are held at the bulk's places. A held layer of O covers its back. Its lattice constants are r²SCAN+rVV10's. This slab's lowest state is magnetic in r²SCAN+rVV10, and more weakly so in RPBE, which wasn't checked against a measurement. In rev-vdW-DF2 the slab's moments of over 0.3 μB are all parallel. The clean slab was relaxed in each semilocal method, also from one random shake, which found nothing lower by over 0.02 eV.", "method": {"rev-vdW-DF2": "Plane-wave PAW in the DFT code, with a cutoff of 510 eV (the middle of a smooth one), 3 × 3 k-points centred on Γ, Gaussian smearing of 0.15 eV extrapolated to zero, and a dipole correction. Spin is collinear, with a free moment. Each site and saddle is converged to 0.03 eV/Å on DFT's own forces, and each saddle's DFT curvature along its path is negative or nearly zero, unless a doubt says otherwise. Forces had an SCF tolerance of 1e-6 eV an atom, which is looser than the default. Each energy had the default, and the program's search for lower electronic states. In a magnetic slab that search keeps the order of the slab's moments.", "r²SCAN+rVV10": "Converged in the same way in the same cell, with a cutoff of 570 eV. rev-vdW-DF2's points didn't give its barriers, so it had a search of its own, from those paths.", "RPBE": "Converged in the same way in the same cell, with a cutoff of 510 eV. rev-vdW-DF2's points didn't give its barriers, so it had a search of its own, from those paths.", "search": "The learned potential PET-MAD-S v1.6.0 and then PET-OMAD-S v1.0.0, corrected to this case's 287 rev-vdW-DF2 points, proposed the structures. From 6 unlike places it found 3 sites and traced 2 paths between sites. Exchange with the surface's atoms isn't covered. Every energy here is DFT's, but which sites a saddle joins, and the stability of each point in other directions, rest on that corrected potential.", "left_out": "The energies have no zero-point or thermal part, and no spin–orbit coupling. The cell is neutral, and the surface has no defects but those named."}, "known_errors": ["Against 87 measured barriers on flat faces, mostly of metals, r²SCAN+rVV10's median error is 26% (0.08 eV), more often too high than too low, which misses our mark of 20%. Between cases that share an adatom or a substrate and differ by over 0.1 eV, it has the right order in 169 of 186 pairs, with a mean error of 47% of the mean difference. The measurements have errors too, and those of different laboratories sometimes differ severalfold. Only 9 of them aren't on metals (Ge(001), Si(001), TiO2(110), graphene), and there the median error is 31% (0.09 eV), or 26% in PBEsol.", "Against 26 measured adsorption energies of metal atoms, nearly all on metals, r²SCAN+rVV10's median error is 26% (0.53 eV; always guessing the measured median gives 15%), and it binds too strongly in 21. That misses our mark of 10%.", "A harder search from other starts, begun on another potential, was made for 19 random cases of this sort (4 slower ones, on the less symmetric faces above all, had not ended, and may do worse). It changed 1 of 18 barriers by over 0.03 eV (+0.12 eV), and 3 more had a value in only one of the searches. Rearranged structures are only met by chance, and it met one over 0.1 eV below the usual search's lowest in 4 of those cases. In one its lowest site was 0.1 eV (3%) lower.", "Thicker or wider slabs of this sort weren't tried with an adatom."], "meanings": "An adsorption energy is from the clean slab and the free atom, and is negative where the atom binds. A barrier for hopping is the highest saddle on the lowest route that was found from the adatom's lowest site to a copy of it, less that site's energy. A structure counts as rearranged, and not as a site, if an atom of the slab has left its place, or if the adatom lies over 2 Å below where it would touch the slab from above (by covalent radii).", "doubts": ["Some of these results are doubtful; see the notes after them."], "energies_eV": {"barrier for hopping, in the easiest direction": {"r²SCAN+rVV10": 0.139, "RPBE": 0.125}, "adsorption energy": {"rev-vdW-DF2": -5.567, "r²SCAN+rVV10": -5.428, "RPBE": -4.995}}, "not_found": ["The barrier for hopping in the easiest direction isn't given in rev-vdW-DF2, as rev-vdW-DF2's lowest route runs below the site from which it starts, by 0.38 eV on the corrected potential (though DFT converged no well as deep), so the atom may be trapped on the way. That route's top lies 0.12 eV above the site."], "agreement_between_methods": ["The barrier for hopping spans 0.014 eV among these 2 methods, or 11% of their mean size.", "The adsorption energy spans 0.572 eV among these 3 methods, or 11% of their mean size.", "They agree on the sign of each energy that more than one of them gives."], "rates_per_second": {"about": "At 25, 100, 250 and 400 °C, for crossing one copy of that saddle from the site that its barrier counts from, by transition-state theory with no tunnelling or recrossing. Every method takes rev-vdW-DF2's prefactors, which treat the adatom alone, on a held slab, as a quantum harmonic oscillator. The prefactors haven't been checked against measurements, and an error of 0.1 eV in a barrier changes a rate 49-fold at 25 °C and 5.6-fold at 400 °C.", "hopping, in the easiest direction": {"prefactor": "1.5e12, 1.5e12, 1.5e12, 1.5e12 (from vibrations of 1.3, 1.3 and 5.2 THz at the site, and 1.2 and 5.1 THz across the saddle)", "note": "The barrier is under 3 kT from 250 °C in RPBE, and from 400 °C in r²SCAN+rVV10. The motion is then no longer by separate hops, and the rate is only a scale.", "r²SCAN+rVV10": "6.8e9, 2.0e10, 7.0e10, 1.4e11", "RPBE": "1.2e10, 3.1e10, 9.5e10, 1.8e11", "fastest_over_slowest": "1.7, 1.5, 1.4, 1.3"}}, "sites_and_saddles_in_rev-vdW-DF2": {"lowest site": {"nearest_neighbours_A": "3 Ti at 2.76", "height_over_the_clean_slab's_outermost_atom_A": 2.15, "most_displaced_atom_of_the_slab": "Ti, by 0.06 Å", "adatom's_Bader_charge_e": -0.1, "adatom's_Hirshfeld_moment_muB_along_the_top_layer's": -1.18, "change_in_the_work_function_eV": -0.75, "atoms_around_the_adatom_A": "Zr 0.00 0.00 0.00; Ti 0.84 1.46 -2.19; Ti -1.69 0.00 -2.19; Ti 0.84 -1.46 -2.19; N -0.86 1.49 -3.32; N 1.72 0.00 -3.32; N -0.86 -1.49 -3.32; Ti 3.39 0.00 -2.12; Ti -1.70 2.94 -2.12; Ti -1.70 -2.94 -2.12"}, "saddle of the hop, whose barrier isn't given": {"energy_over_the_lowest_site_eV": 0.117, "nearest_neighbours_A": "1 Ti at 2.48", "height_over_the_clean_slab's_outermost_atom_A": 2.15, "most_displaced_atom_of_the_slab": "Ti, by 0.12 Å", "adatom's_Bader_charge_e": -0.07, "adatom's_Hirshfeld_moment_muB_along_the_top_layer's": -1.04, "change_in_the_work_function_eV": -0.75, "adatom's_rough_share_of_the_motion_along_the_path": 0.98, "atoms_around_the_adatom_A": "Zr 0.00 0.00 0.00; Ti -0.50 -0.87 -2.26; Ti -0.48 2.05 -2.16; Ti 2.02 0.61 -2.16; N 0.36 0.62 -3.36; Ti -3.04 0.60 -2.12; Ti 2.04 -2.34 -2.12; N -2.27 -0.88 -3.29; N 0.37 -2.41 -3.29"}}, "in_the_other_searches": {"r²SCAN+rVV10": {"lowest site": {"nearest_neighbours_A": "3 Ti at 2.76", "size_of_the_adatom's_moment_muB": 1.56}, "saddle of the easiest hop": {"nearest_neighbours_A": "2 Ti at 2.67, 1 Ti at 3.16", "size_of_the_adatom's_moment_muB": 1.64}}, "RPBE": {"lowest site": {"nearest_neighbours_A": "2 Ti at 2.79, 1 Ti at 2.80", "size_of_the_adatom's_moment_muB": 1.36}, "saddle of the easiest hop": {"nearest_neighbours_A": "2 Ti at 2.73, 1 Ti at 3.05", "size_of_the_adatom's_moment_muB": 1.4}}}, "clean_surface": {"work_function_eV": {"rev-vdW-DF2": 4.71, "r²SCAN+rVV10": 4.57, "RPBE": 4.34}, "top_layer's_d_band_centre_from_the_Fermi_level_eV": {"rev-vdW-DF2": {"Ti": 1.06}}, "largest_Hirshfeld_moment_of_an_atom_muB": {"rev-vdW-DF2": 0.62, "r²SCAN+rVV10": 0.79, "RPBE": 0.7}}, "free_atom": {"moment_muB": {"rev-vdW-DF2": 2.0, "r²SCAN+rVV10": 4.0, "RPBE": 2.0}, "note": "Each is that method's lowest state, while the real atom has 2 unpaired electrons (by ASE's table)."}, "notes_on_the_results": {"doubts": ["The search in rev-vdW-DF2, r²SCAN+rVV10 and RPBE ended with a site or path that DFT hadn't converged and that might change a barrier.", "For the lowest site, the program warned in rev-vdW-DF2 that it couldn't confirm the electronic state as the lowest.", "For the lowest site and saddle of the hop, the program warned in r²SCAN+rVV10 that it couldn't confirm the electronic state as the lowest.", "For the lowest site and saddle of the hop, the program warned in RPBE that it couldn't confirm the electronic state as the lowest."]}, "run_times": ["r²SCAN+rVV10 relaxation of a clean slab (96 atoms): 1,383 s on 16 vCPUs (AMD EPYC).", "rev-vdW-DF2 relaxation of a clean slab, 2 runs (96 atoms): 55 to 459 s each on 16 vCPUs (AMD EPYC).", "search for sites and paths on the learned potential PET-MAD-S v1.6.0 (97 atoms): 138 s on 8 vCPUs (AMD EPYC).", "rev-vdW-DF2 single points that steer the search in the DFT code, 6 runs (97 atoms): 244 to 763 s each on 16 vCPUs (AMD EPYC 9755, Intel Xeon, Intel Xeon Platinum 8488C).", "search for sites and paths on the learned potential PET-OMAD-S v1.0.0, corrected to the DFT points so far, 69 runs (97 atoms): 174 to 1,818 s each on 8 vCPUs (AMD EPYC, Intel Xeon).", "rev-vdW-DF2 points that settle a minimum, and its search for lower states, in the DFT code, 10 runs (97 atoms): 1,586 to 5,830 s each on 16 vCPUs (AMD EPYC, AMD EPYC 9755, Intel Xeon).", "rev-vdW-DF2 points that settle a saddle, and its search for lower states, in the DFT code, 13 runs (97 atoms): 693 to 9,088 s each on 16 vCPUs (AMD EPYC, Intel Xeon, Intel Xeon Platinum 8488C).", "rev-vdW-DF2 single point of a clean slab, with the search for lower states, in the DFT code (96 atoms): 538 s on 16 vCPUs (AMD EPYC).", "rev-vdW-DF2 states of a free atom in the DFT code (1 atoms): 83 s on 8 vCPUs (AMD EPYC).", "rev-vdW-DF2 single points for the adatom's vibrations in the DFT code, 2 runs (97 atoms): 624 to 1,572 s each on 16 vCPUs (Intel Xeon 6975P-C, Intel Xeon Platinum 8259CL).", "r²SCAN+rVV10 single point of a clean slab, with the search for lower states, in the DFT code (96 atoms): 1,180 s on 16 vCPUs (AMD EPYC).", "r²SCAN+rVV10 states of a free atom in the DFT code (1 atoms): 752 s on 8 vCPUs (AMD EPYC).", "r²SCAN+rVV10 points that settle a minimum, and its search for lower states, in the DFT code (97 atoms): 1,338 s on 32 vCPUs (Intel Xeon 6975P-C).", "r²SCAN+rVV10 points that settle a saddle, and its search for lower states, in the DFT code (97 atoms): 8,349 s on 32 vCPUs (Intel Xeon 6975P-C).", "r²SCAN+rVV10 single points that steer the search in the DFT code, 3 runs (97 atoms): 768 to 1,614 s each on 16 vCPUs (AMD EPYC 9755, Intel Xeon 6975P-C).", "search for sites and paths on the learned potential PET-OMAD-S v1.0.0, corrected to the DFT points so far (97 atoms): 499 s on 16 vCPUs (Intel Xeon).", "r²SCAN+rVV10 points that settle a minimum, and its search for lower states, in the DFT code, 2 runs (97 atoms): 5,282 to 6,501 s each on 16 vCPUs (AMD EPYC 9755, Intel Xeon 6975P-C).", "r²SCAN+rVV10 points that settle a saddle, and its search for lower states, in the DFT code (97 atoms): 1,500 s on 16 vCPUs (AMD EPYC).", "r²SCAN+rVV10 points that settle a saddle, and its search for lower states, in the DFT code, 22 runs (97 atoms): 89 to 507 s each on one H100.", "r²SCAN+rVV10 single points that steer the search in the DFT code, 3 runs (97 atoms): 34 to 59 s each on one H100.", "r²SCAN+rVV10 points that settle a minimum, and its search for lower states, in the DFT code, 12 runs (97 atoms): 129 to 194 s each on one H100.", "RPBE relaxation of a clean slab, 2 runs (96 atoms): 45 to 466 s each on 16 vCPUs (AMD EPYC).", "RPBE single point of a clean slab, with the search for lower states, in the DFT code (96 atoms): 516 s on 16 vCPUs (AMD EPYC).", "RPBE states of a free atom in the DFT code (1 atoms): 33 s on 8 vCPUs (AMD EPYC).", "RPBE points that settle a minimum, and its search for lower states, in the DFT code, 3 runs (97 atoms): 1,483 to 4,322 s each on 16 vCPUs (AMD EPYC 9755, Intel Xeon 6975P-C).", "RPBE points that settle a saddle, and its search for lower states, in the DFT code, 5 runs (97 atoms): 971 to 6,380 s each on 16 vCPUs (AMD EPYC 9755, Intel Xeon 6975P-C, Intel Xeon Platinum 8488C).", "RPBE single points that steer the search in the DFT code, 3 runs (97 atoms): 275 to 636 s each on 16 vCPUs (AMD EPYC 9755, Intel Xeon 6975P-C).", "RPBE points that settle a minimum, and its search for lower states, in the DFT code, 18 runs (97 atoms): 73 to 205 s each on one H100.", "RPBE points that settle a saddle, and its search for lower states, in the DFT code, 30 runs (97 atoms): 50 to 417 s each on one H100.", "rev-vdW-DF2 points that settle a minimum, and its search for lower states, in the DFT code, 3 runs (97 atoms): 124 to 171 s each on one H100.", "rev-vdW-DF2 points that settle a saddle, and its search for lower states, in the DFT code, 2 runs (97 atoms): 64 to 215 s each on one H100.", "rev-vdW-DF2 single points for the adatom's vibrations in the DFT code (97 atoms): 37 s on one H100.", "RPBE single points that steer the search in the DFT code, 4 runs (97 atoms): 26 to 60 s each on one H100."]}